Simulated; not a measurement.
{"subject": "A step of wet etching: the Si–N bond of Si(NH₂)₂(OH)–NHSiH₃, attacked in water by H₃PO₄, with no further water molecules", "context": "The cluster is a free molecule that stands for one site of silicon nitride, with no lattice to hold it. The etchant is met in hot phosphoric acid. Clusters and etchants are crossed systematically, so this needn't be a workable etch, and one step's rate isn't a film's etch rate.", "cluster_smiles": "N[Si:1](N)(O)[NH:2][SiH3]", "etchant_smiles": "[OH:3]P(O)(O)=O", "numbered_atoms": "1 is the centre, 2 leaves it, and 3 or an atom like it attacks. Protons on N, O, S and halogens are free to move, so the names are of the starting forms.", "total_charge": 0, "method": {"search": "A learned potential (OrbMol-v2), with a correction for the solvent that we fitted to DFT, searched at random for the complexes, intermediates and saddles, with protons passing directly or by way of the other molecules. It kept only paths on which the named etchant breaks the named bond, though a water may bind the centre too, and which leave the cluster's other bonds whole. So an attack by another of the molecules, on another bond or on a capping group may be faster. Most of that search ran on a quicker network that we taught to copy the potential, which then refined the lowest. All structures are closed shells, so no path by way of radicals, or of the solid's own electrons and holes, was searched.", "structures_and_vibrations": "B3LYP-D4 in PySCF, in a C-PCM continuum of water with SMD's radii (but at least 2 Å for metals), then converged the lowest candidates, followed each saddle downhill to both its ends by relaxations in short steps, and gave the vibrations, by differences of its forces. Its basis is def2-SVP on H to F, and def2-TZVP on heavier atoms without the main groups' f functions, with diffuse functions on N, chalcogens and halogens. Every structure, vibration and energy here is from DFT or beyond. ", "energies": "Final energies are single points by PySCF, in the def2-TZVPD basis with density fitting, in SMD's continuum of water at 25 °C, with SMD18's radii for Br and I and at least 2 Å for each metal. Elements past Kr have def2's scalar-relativistic core potentials, and there is no other relativity, no spin–orbit coupling and no counterpoise correction. The second continuum is C-PCM, with 1.2 times the van der Waals radii (1.32 Å for H, and at least 2.4 Å for metals) and no surface tensions. The values in a vacuum are on the same structures. There most ions with two or more negative charges don't bind their last electrons, which only the basis holds in. CCSD(T) is a composite estimate of its basis limit in a vacuum, with ωB97M-V's solvation energy added: Hartree–Fock in quadruple zeta, MP2's correlation extrapolated from triple and quadruple zeta (both by PySCF), and Psi4's DLPNO-CCSD(T) less its local MP2 in triple zeta, with its normal cut-offs, but for a tight one on pairs and looser ones on triples. The bases are jun-cc-pV(n+d)Z for H, B to F and Al to Cl, cc-pwCVnZ for the d block, and aug-cc-pwCVnZ less its highest diffuse shell for the heavier p block, with core potentials from Cu on. The d block's outer cores and the heavier p block's d shells are correlated, and other cores are frozen. On 14 small reactions of ours, the local approximation was 0.014 eV (0.6% of their mean size) from canonical CCSD(T) on average, and at most 0.04 eV (3%), and bound every complex a little too weakly.", "charges_and_bond_orders": "Charges, Wiberg's bond orders (both in intrinsic atomic orbitals) and frontier levels are ωB97M-V's in SMD. Atoms are numbered by their lines in that point's own structure, and angles are in degrees.", "free_energies": "A free energy adds to each method's energy the zero-point and thermal terms of a rigid rotor and harmonic oscillator, with Grimme's free-rotor entropy for soft modes, at 1 mol/L. Each state is the lowest arrangement that was found for it, with no symmetry number or entropy of conformers, so values are for one bond. Changes of conformer and of hydrogen bonds, the moves of protons away from an intermediate's centre or within the reactants' and products' complexes, and a metal's uptake of water are all taken to be fast.", "barriers_and_rates": "The barrier is the largest rise in free energy along the path, from the separate reactants, their complex, or any intermediate that is reached before that rise's top. B3LYP-D4, with estimated thermal terms, judges which minima off the path are so reached. But where such a minimum seemed deep enough to raise the barrier, and its way in lay within about 30 kJ/mol of that top, ωB97M-V at 25 °C settles it for all methods. Every method's barrier is along the path that is lowest by ωB97M-V, which needn't be its own lowest. Rates are Eyring's, with no tunnelling or recrossing. The continuum is that of pure water at 25 °C at every temperature, which is a rough stand-in for a hot or concentrated bath, and its own entropy is counted in the energy. Bringing molecules together costs a gas's entropy here, so a barrier from the separate reactants probably grows too fast with temperature, by roughly 15 kJ/mol in 100 K, and these rates give no reliable activation energy."}, "known_errors": "These calculations missed their check against measurements, in every method. On 31 measured rates of molecules in water, ωB97M-V's barriers are 13 kJ/mol (17%) off on average, which is over a hundredfold in rate. It orders 49 of 53 clearly different pairs of molecules' rates rightly, but its differences are about as far off as the measured ones are large. Against 19 etch rates of Si, Ge and their compounds, each taken as one site's barrier, it's 27 kJ/mol (30%) off, and orders only 16 of 21 clear pairs rightly, so it doesn't predict selectivities. Its 22 activation energies are 30 kJ/mol (51%) too low on average. No molecule tested an oxidation, fluoride's attack on Si, or any bond of Si or Ge but Si–O, and nothing tested HfO₂, ZrO₂, a low-k film or any III–V compound but AlN. For Si–N bonds, ωB97M-V's barriers are 38 kJ/mol (40%) too low on average against six etch rates of silicon nitride, and they wrongly make it faster than silica in dilute HF. In our own tests, three new searches in place of the one, with an earlier and less thorough way of following them up, moved 102 barriers by 4 kJ/mol (6%) on average, 13 of them by over 10, and by at most 26. Converging and vibrating the structures again in a triple-zeta basis on every atom moved 21 smaller cases' barriers by 1.2 kJ/mol (1.4%) on average, and by at most 4. The forces leave out the grid's response. Adding it, on a finer grid, moved 34 structures' free energies by 0.3 kJ/mol on average (0.4% of a typical barrier), and by at most 3.", "separate_reactants": {"about": "The zero of every level is the cluster alone at 1 mol/L, and the etchant together with its waters at 1 mol/L, each in the continuum.", "cluster": {"centre": "Si2", "centre's_charge": 1.8, "centre's_neighbours": [{"atoms": "Si2–N5", "group": "NH(Si), which leaves", "length_ang": 1.723, "bond_order": 0.75, "charge": -1.21, "hydrogen_bonds_accepted": 0}, {"atoms": "Si2–N1", "group": "NH₂", "length_ang": 1.705, "bond_order": 0.84, "charge": -1.05, "hydrogen_bonds_accepted": 0, "angle_from_the_leaving_atom": 107}, {"atoms": "Si2–N3", "group": "NH₂", "length_ang": 1.713, "bond_order": 0.81, "charge": -1.06, "hydrogen_bonds_accepted": 0, "angle_from_the_leaving_atom": 121}, {"atoms": "Si2–O4", "group": "OH", "length_ang": 1.667, "bond_order": 0.7, "charge": -0.92, "hydrogen_bonds_accepted": 0, "angle_from_the_leaving_atom": 100}], "highest_filled_eV": -9.376, "lowest_empty_eV": 0.776}, "etchant_with_its_waters": {"molecules": "H₃PO₄", "highest_filled_eV": -11.412}}, "mechanism": "associative: the centre takes a new group, and the bond breaks afterwards", "lowest_path_found": [{"point": "the reactants' complex", "molecules": "Si₂H₁₀N₃O⁺ + H₂PO₄⁻", "free_energy_at_25_C_kJ_per_mol": {"ωB97M-V": -23.3, "PBE0-D3(BJ)": -37.8, "r²SCAN-D4": -35.9, "LC-ωPBE-D3(BJ)": -31.6, "CCSD(T)": -21.8, "ωB97M-V in C-PCM": -16.5}, "energy_without_thermal_terms_by_ωB97M-V_kJ_per_mol": -88.9, "centre": "Si2", "centre's_charge": 1.84, "centre's_neighbours": [{"atoms": "Si2–N5", "group": "NH(Si), which leaves", "length_ang": 1.692, "bond_order": 0.84, "charge": -1.19, "hydrogen_bonds_accepted": 0}, {"atoms": "Si2–N1", "group": "NH₃", "length_ang": 1.841, "bond_order": 0.54, "charge": -0.81, "hydrogen_bonds_accepted": 0, "angle_from_the_leaving_atom": 109}, {"atoms": "Si2–N3", "group": "NH₂", "length_ang": 1.716, "bond_order": 0.8, "charge": -1.02, "hydrogen_bonds_accepted": 1, "angle_from_the_leaving_atom": 117}, {"atoms": "Si2–O4", "group": "OH", "length_ang": 1.616, "bond_order": 0.84, "charge": -0.92, "hydrogen_bonds_accepted": 0, "angle_from_the_leaving_atom": 110}]}, {"point": "saddle 1", "what": "Between the two ends of its descents, Si2–O11 forms and H13 moves from O10 to N1.", "unstable_mode_per_cm": "60i", "that_mode_mostly_changes": ["Si2–O11"], "free_energy_at_25_C_kJ_per_mol": {"ωB97M-V": -6.1, "PBE0-D3(BJ)": -11.1, "r²SCAN-D4": -12.1, "LC-ωPBE-D3(BJ)": -11.2, "CCSD(T)": -1.7, "ωB97M-V in C-PCM": 5.4}, "energy_without_thermal_terms_by_ωB97M-V_kJ_per_mol": -76.9, "centre": "Si2", "centre's_charge": 1.83, "centre's_neighbours": [{"atoms": "Si2–N5", "group": "NH(Si), which leaves", "length_ang": 1.692, "bond_order": 0.84, "charge": -1.19, "hydrogen_bonds_accepted": 0}, {"atoms": "Si2–N1", "group": "NH₂", "length_ang": 1.719, "bond_order": 0.77, "charge": -1.02, "hydrogen_bonds_accepted": 1, "angle_from_the_leaving_atom": 114}, {"atoms": "Si2–N3", "group": "NH₃", "length_ang": 1.871, "bond_order": 0.53, "charge": -0.78, "hydrogen_bonds_accepted": 0, "angle_from_the_leaving_atom": 101}, {"atoms": "Si2–O4", "group": "OH", "length_ang": 1.634, "bond_order": 0.79, "charge": -0.9, "hydrogen_bonds_accepted": 0, "angle_from_the_leaving_atom": 124}, {"atoms": "Si2–O11", "group": "O(P)", "length_ang": 2.609, "bond_order": 0.1, "charge": -1.05, "hydrogen_bonds_accepted": 0, "angle_from_the_leaving_atom": 79}]}, {"point": "intermediate 1", "what": "an adduct", "molecules": "Si₂H₁₂PN₃O₅", "free_energy_at_25_C_kJ_per_mol": {"ωB97M-V": -73.7, "PBE0-D3(BJ)": -80.2, "r²SCAN-D4": -81.4, "LC-ωPBE-D3(BJ)": -84.7, "CCSD(T)": -73.8, "ωB97M-V in C-PCM": -55.3}, "energy_without_thermal_terms_by_ωB97M-V_kJ_per_mol": -150.5, "centre": "Si2", "centre's_charge": 1.8, "centre's_neighbours": [{"atoms": "Si2–N5", "group": "NH(Si), which leaves", "length_ang": 1.72, "bond_order": 0.79, "charge": -1.19, "hydrogen_bonds_accepted": 0}, {"atoms": "Si2–N1", "group": "NH₃", "length_ang": 1.959, "bond_order": 0.44, "charge": -0.76, "hydrogen_bonds_accepted": 0, "angle_from_the_leaving_atom": 93}, {"atoms": "Si2–N3", "group": "NH₃", "length_ang": 1.957, "bond_order": 0.47, "charge": -0.77, "hydrogen_bonds_accepted": 0, "angle_from_the_leaving_atom": 91}, {"atoms": "Si2–O4", "group": "OH", "length_ang": 1.659, "bond_order": 0.74, "charge": -0.9, "hydrogen_bonds_accepted": 0, "angle_from_the_leaving_atom": 124}, {"atoms": "Si2–O11", "group": "O(P)", "length_ang": 1.678, "bond_order": 0.64, "charge": -1.0, "hydrogen_bonds_accepted": 0, "angle_from_the_leaving_atom": 120}]}, {"point": "saddle 2", "what": "Between the two ends of its descents, H13 moves from N1 to O7.", "unstable_mode_per_cm": "19i", "that_mode_mostly_changes": ["N1–H13"], "free_energy_at_25_C_kJ_per_mol": {"ωB97M-V": -39.3, "PBE0-D3(BJ)": -39.6, "r²SCAN-D4": -41.4, "LC-ωPBE-D3(BJ)": -44.6, "CCSD(T)": -38.5, "ωB97M-V in C-PCM": -33.1}, "energy_without_thermal_terms_by_ωB97M-V_kJ_per_mol": -109.4, "centre": "Si2", "centre's_charge": 1.76, "centre's_neighbours": [{"atoms": "Si2–N5", "group": "NH(Si), which leaves", "length_ang": 1.734, "bond_order": 0.75, "charge": -1.19, "hydrogen_bonds_accepted": 0}, {"atoms": "Si2–N1", "group": "NH₂", "length_ang": 1.721, "bond_order": 0.81, "charge": -1.05, "hydrogen_bonds_accepted": 0, "angle_from_the_leaving_atom": 124}, {"atoms": "Si2–N3", "group": "NH₃", "length_ang": 1.981, "bond_order": 0.42, "charge": -0.77, "hydrogen_bonds_accepted": 0, "angle_from_the_leaving_atom": 91}, {"atoms": "Si2–O4", "group": "OH", "length_ang": 1.682, "bond_order": 0.69, "charge": -0.93, "hydrogen_bonds_accepted": 0, "angle_from_the_leaving_atom": 118}, {"atoms": "Si2–O11", "group": "O(P)", "length_ang": 1.83, "bond_order": 0.45, "charge": -0.96, "hydrogen_bonds_accepted": 0, "angle_from_the_leaving_atom": 88}], "other_changing_bonds": [{"atoms": "N1–H13", "length_ang": 3.014, "bond_order": 0}]}, {"point": "intermediate 2", "what": "an adduct", "molecules": "Si₂H₁₂PN₃O₅", "free_energy_at_25_C_kJ_per_mol": {"ωB97M-V": -45.2, "PBE0-D3(BJ)": -47.6, "r²SCAN-D4": -49.6, "LC-ωPBE-D3(BJ)": -51.4, "CCSD(T)": -45.8, "ωB97M-V in C-PCM": -42.2}, "energy_without_thermal_terms_by_ωB97M-V_kJ_per_mol": -114.0, "centre": "Si2", "centre's_charge": 1.76, "centre's_neighbours": [{"atoms": "Si2–N5", "group": "NH(Si), which leaves", "length_ang": 1.731, "bond_order": 0.76, "charge": -1.19, "hydrogen_bonds_accepted": 0}, {"atoms": "Si2–N1", "group": "NH₃", "length_ang": 2.001, "bond_order": 0.42, "charge": -0.77, "hydrogen_bonds_accepted": 0, "angle_from_the_leaving_atom": 90}, {"atoms": "Si2–N3", "group": "NH₂", "length_ang": 1.712, "bond_order": 0.83, "charge": -1.04, "hydrogen_bonds_accepted": 0, "angle_from_the_leaving_atom": 126}, {"atoms": "Si2–O4", "group": "OH", "length_ang": 1.699, "bond_order": 0.64, "charge": -0.87, "hydrogen_bonds_accepted": 1, "angle_from_the_leaving_atom": 116}, {"atoms": "Si2–O11", "group": "O(P)", "length_ang": 1.807, "bond_order": 0.47, "charge": -0.97, "hydrogen_bonds_accepted": 0, "angle_from_the_leaving_atom": 89}]}, {"point": "saddle 3", "what": "Between the two ends of its descents, H23 moves from O10 to N5.", "unstable_mode_per_cm": "919i", "that_mode_mostly_changes": ["N5–H23", "O10–H23"], "free_energy_at_25_C_kJ_per_mol": {"ωB97M-V": -33.2, "PBE0-D3(BJ)": -45.1, "r²SCAN-D4": -47.6, "LC-ωPBE-D3(BJ)": -46.7, "CCSD(T)": -31.3, "ωB97M-V in C-PCM": -24.1}, "energy_without_thermal_terms_by_ωB97M-V_kJ_per_mol": -99.1, "centre": "Si2", "centre's_charge": 1.77, "centre's_neighbours": [{"atoms": "Si2–N5", "group": "NH(Si), which leaves", "length_ang": 1.815, "bond_order": 0.59, "charge": -1.09, "hydrogen_bonds_accepted": 1}, {"atoms": "Si2–N1", "group": "NH₂", "length_ang": 1.701, "bond_order": 0.87, "charge": -1.03, "hydrogen_bonds_accepted": 0, "angle_from_the_leaving_atom": 119}, {"atoms": "Si2–N3", "group": "NH₃", "length_ang": 1.991, "bond_order": 0.42, "charge": -0.77, "hydrogen_bonds_accepted": 0, "angle_from_the_leaving_atom": 90}, {"atoms": "Si2–O4", "group": "OH", "length_ang": 1.669, "bond_order": 0.71, "charge": -0.91, "hydrogen_bonds_accepted": 0, "angle_from_the_leaving_atom": 113}, {"atoms": "Si2–O9", "group": "O(P)", "length_ang": 1.791, "bond_order": 0.51, "charge": -1.0, "hydrogen_bonds_accepted": 0, "angle_from_the_leaving_atom": 92}], "other_changing_bonds": [{"atoms": "N5–H23", "length_ang": 1.345, "bond_order": 0.37}, {"atoms": "O10–H23", "length_ang": 1.174, "bond_order": 0.46}]}, {"point": "intermediate 3", "what": "an adduct", "molecules": "Si₂H₁₂PN₃O₅", "free_energy_at_25_C_kJ_per_mol": {"ωB97M-V": -55.6, "PBE0-D3(BJ)": -59.1, "r²SCAN-D4": -61.2, "LC-ωPBE-D3(BJ)": -65.2, "CCSD(T)": -55.3, "ωB97M-V in C-PCM": -41.0}, "energy_without_thermal_terms_by_ωB97M-V_kJ_per_mol": -130.4, "centre": "Si2", "centre's_charge": 1.79, "centre's_neighbours": [{"atoms": "Si2–N5", "group": "NH₂(Si), which leaves", "length_ang": 1.958, "bond_order": 0.45, "charge": -0.94, "hydrogen_bonds_accepted": 0}, {"atoms": "Si2–N1", "group": "NH₂", "length_ang": 1.701, "bond_order": 0.86, "charge": -1.04, "hydrogen_bonds_accepted": 0, "angle_from_the_leaving_atom": 91}, {"atoms": "Si2–N3", "group": "NH₃", "length_ang": 1.965, "bond_order": 0.45, "charge": -0.76, "hydrogen_bonds_accepted": 0, "angle_from_the_leaving_atom": 178}, {"atoms": "Si2–O4", "group": "OH", "length_ang": 1.661, "bond_order": 0.72, "charge": -0.9, "hydrogen_bonds_accepted": 0, "angle_from_the_leaving_atom": 88}, {"atoms": "Si2–O11", "group": "O(P)", "length_ang": 1.68, "bond_order": 0.62, "charge": -1.0, "hydrogen_bonds_accepted": 0, "angle_from_the_leaving_atom": 90}]}, {"point": "saddle 4", "what": "Between the two ends of its descents, Si2–N5 breaks.", "unstable_mode_per_cm": "109i", "that_mode_mostly_changes": ["Si2–N5"], "free_energy_at_25_C_kJ_per_mol": {"ωB97M-V": -33.0, "PBE0-D3(BJ)": -35.1, "r²SCAN-D4": -38.1, "LC-ωPBE-D3(BJ)": -37.1, "CCSD(T)": -28.3, "ωB97M-V in C-PCM": -19.6}, "energy_without_thermal_terms_by_ωB97M-V_kJ_per_mol": -95.3, "centre": "Si2", "centre's_charge": 1.87, "centre's_neighbours": [{"atoms": "Si2–N5", "group": "NH₂(Si), which leaves", "length_ang": 2.967, "bond_order": 0.07, "charge": -1.01, "hydrogen_bonds_accepted": 0}, {"atoms": "Si2–N1", "group": "NH₃", "length_ang": 1.838, "bond_order": 0.56, "charge": -0.79, "hydrogen_bonds_accepted": 0, "angle_from_the_leaving_atom": 172}, {"atoms": "Si2–N3", "group": "NH₂", "length_ang": 1.677, "bond_order": 0.89, "charge": -1.05, "hydrogen_bonds_accepted": 0, "angle_from_the_leaving_atom": 82}, {"atoms": "Si2–O4", "group": "OH", "length_ang": 1.625, "bond_order": 0.79, "charge": -0.89, "hydrogen_bonds_accepted": 0, "angle_from_the_leaving_atom": 75}, {"atoms": "Si2–O11", "group": "O(P)", "length_ang": 1.638, "bond_order": 0.7, "charge": -0.98, "hydrogen_bonds_accepted": 0, "angle_from_the_leaving_atom": 80}]}, {"point": "the products' complex", "molecules": "SiH₆PN₂O₅⁻ + SiH₆N⁺", "free_energy_at_25_C_kJ_per_mol": {"ωB97M-V": -65.3, "PBE0-D3(BJ)": -76.7, "r²SCAN-D4": -76.7, "LC-ωPBE-D3(BJ)": -77.0, "CCSD(T)": -63.0, "ωB97M-V in C-PCM": -48.8}, "energy_without_thermal_terms_by_ωB97M-V_kJ_per_mol": -142.1, "centre": "Si2", "centre's_charge": 1.81, "centre's_neighbours": [{"atoms": "Si2–N5", "group": "NH₃(Si), which leaves", "length_ang": 3.641, "bond_order": 0, "charge": -0.8, "hydrogen_bonds_accepted": 0}, {"atoms": "Si2–N1", "group": "NH₂", "length_ang": 1.73, "bond_order": 0.77, "charge": -1.02, "hydrogen_bonds_accepted": 1}, {"atoms": "Si2–N3", "group": "NH₃", "length_ang": 1.933, "bond_order": 0.45, "charge": -0.77, "hydrogen_bonds_accepted": 0}, {"atoms": "Si2–O4", "group": "OH", "length_ang": 1.66, "bond_order": 0.73, "charge": -0.91, "hydrogen_bonds_accepted": 0}, {"atoms": "Si2–O10", "group": "O(P)", "length_ang": 1.82, "bond_order": 0.5, "charge": -1.04, "hydrogen_bonds_accepted": 0}, {"atoms": "Si2–O11", "group": "O(P)", "length_ang": 1.719, "bond_order": 0.61, "charge": -1.03, "hydrogen_bonds_accepted": 0}]}], "other_minima": [{"point": "intermediate 4", "what": "an adduct", "molecules": "Si₂H₁₂PN₃O₅", "free_energy_at_25_C_kJ_per_mol": {"ωB97M-V": -64.6, "PBE0-D3(BJ)": -68.7, "r²SCAN-D4": -68.8, "LC-ωPBE-D3(BJ)": -79.9, "CCSD(T)": -60.5, "ωB97M-V in C-PCM": -35.4}, "energy_without_thermal_terms_by_ωB97M-V_kJ_per_mol": -152.1, "centre": "Si2", "centre's_charge": 1.77, "centre's_neighbours": [{"atoms": "Si2–N5", "group": "NH₂(Si), which leaves", "length_ang": 1.941, "bond_order": 0.47, "charge": -0.92, "hydrogen_bonds_accepted": 0}, {"atoms": "Si2–N1", "group": "NH₃", "length_ang": 1.962, "bond_order": 0.45, "charge": -0.76, "hydrogen_bonds_accepted": 0, "angle_from_the_leaving_atom": 88}, {"atoms": "Si2–N3", "group": "NH₃", "length_ang": 1.965, "bond_order": 0.45, "charge": -0.76, "hydrogen_bonds_accepted": 0, "angle_from_the_leaving_atom": 88}, {"atoms": "Si2–O4", "group": "OH", "length_ang": 1.696, "bond_order": 0.65, "charge": -0.94, "hydrogen_bonds_accepted": 0, "angle_from_the_leaving_atom": 91}, {"atoms": "Si2–O9", "group": "O(P)", "length_ang": 1.772, "bond_order": 0.55, "charge": -1.04, "hydrogen_bonds_accepted": 0, "angle_from_the_leaving_atom": 171}, {"atoms": "Si2–O11", "group": "O(P)", "length_ang": 1.779, "bond_order": 0.52, "charge": -1.03, "hydrogen_bonds_accepted": 0, "angle_from_the_leaving_atom": 91}]}], "ways_into_side_wells": [{"from": "intermediate 1", "to": "an adduct", "point": "saddle 5", "what": "Between the two ends of its descents, Si2–O11 forms.", "unstable_mode_per_cm": "132i", "that_mode_mostly_changes": ["Si2–O11"], "free_energy_at_25_C_kJ_per_mol": {"ωB97M-V": -45.8, "PBE0-D3(BJ)": -48.0, "r²SCAN-D4": -50.0, "LC-ωPBE-D3(BJ)": -54.6, "CCSD(T)": -41.0, "ωB97M-V in C-PCM": -34.7}, "energy_without_thermal_terms_by_ωB97M-V_kJ_per_mol": -118.5, "centre": "Si2", "centre's_charge": 1.78, "centre's_neighbours": [{"atoms": "Si2–N5", "group": "NH(Si), which leaves", "length_ang": 1.729, "bond_order": 0.73, "charge": -1.2, "hydrogen_bonds_accepted": 0}, {"atoms": "Si2–N1", "group": "NH₃", "length_ang": 1.959, "bond_order": 0.45, "charge": -0.75, "hydrogen_bonds_accepted": 0, "angle_from_the_leaving_atom": 97}, {"atoms": "Si2–N3", "group": "NH₃", "length_ang": 1.959, "bond_order": 0.45, "charge": -0.75, "hydrogen_bonds_accepted": 0, "angle_from_the_leaving_atom": 97}, {"atoms": "Si2–O4", "group": "OH", "length_ang": 1.685, "bond_order": 0.69, "charge": -0.92, "hydrogen_bonds_accepted": 0, "angle_from_the_leaving_atom": 103}, {"atoms": "Si2–O10", "group": "O(P)", "length_ang": 1.746, "bond_order": 0.56, "charge": -1.0, "hydrogen_bonds_accepted": 0, "angle_from_the_leaving_atom": 100}, {"atoms": "Si2–O11", "group": "O(P)", "length_ang": 2.346, "bond_order": 0.19, "charge": -1.08, "hydrogen_bonds_accepted": 0, "angle_from_the_leaving_atom": 169}]}, {"from": "an adduct", "to": "intermediate 4", "point": "saddle 6", "what": "Between the two ends of its descents, H17 moves from O7 to N5.", "unstable_mode_per_cm": "1071i", "that_mode_mostly_changes": ["N5–H17", "O7–H17"], "free_energy_at_25_C_kJ_per_mol": {"ωB97M-V": -30.0, "PBE0-D3(BJ)": -42.1, "r²SCAN-D4": -45.2, "LC-ωPBE-D3(BJ)": -46.8, "CCSD(T)": -25.9, "ωB97M-V in C-PCM": -19.3}, "energy_without_thermal_terms_by_ωB97M-V_kJ_per_mol": -104.4, "centre": "Si2", "centre's_charge": 1.75, "centre's_neighbours": [{"atoms": "Si2–N5", "group": "NH(Si), which leaves", "length_ang": 1.891, "bond_order": 0.56, "charge": -1.08, "hydrogen_bonds_accepted": 1}, {"atoms": "Si2–N1", "group": "NH₃", "length_ang": 1.921, "bond_order": 0.48, "charge": -0.76, "hydrogen_bonds_accepted": 0, "angle_from_the_leaving_atom": 91}, {"atoms": "Si2–N3", "group": "NH₃", "length_ang": 1.971, "bond_order": 0.45, "charge": -0.76, "hydrogen_bonds_accepted": 0, "angle_from_the_leaving_atom": 175}, {"atoms": "Si2–O4", "group": "OH", "length_ang": 1.697, "bond_order": 0.64, "charge": -0.92, "hydrogen_bonds_accepted": 0, "angle_from_the_leaving_atom": 95}, {"atoms": "Si2–O10", "group": "O(P)", "length_ang": 1.842, "bond_order": 0.48, "charge": -1.03, "hydrogen_bonds_accepted": 0, "angle_from_the_leaving_atom": 89}, {"atoms": "Si2–O11", "group": "O(P)", "length_ang": 1.818, "bond_order": 0.49, "charge": -1.03, "hydrogen_bonds_accepted": 0, "angle_from_the_leaving_atom": 92}], "other_changing_bonds": [{"atoms": "N5–H17", "length_ang": 1.393, "bond_order": 0.35}, {"atoms": "O7–H17", "length_ang": 1.171, "bond_order": 0.48}]}], "net_reaction": {"about": "That bond's reaction with the neutral reagent, between separate molecules in the continuum with no explicit water, each at 1 mol/L but for water, which is pure. The form of N[Si](N)(O)OP(=O)(O)O that is used has NH₃(Si) and O(P) in place of the named form's NH₂(Si) and OH(P), since none was found that is clearly lower by ωB97M-V. Against eight measured equilibria, ωB97M-V's net reactions are 28 kJ/mol (109%) too favourable for the four in which HF replaces a borate's OH, and 6 (47%) off on average for the rest.", "smiles": "N[Si](N)(O)N[SiH3] + O=P(O)(O)O >> N[SiH3] + N[Si](N)(O)OP(=O)(O)O", "free_energy_at_25_C_kJ_per_mol": {"ωB97M-V": -62.8, "PBE0-D3(BJ)": -65.2, "r²SCAN-D4": -69.1, "LC-ωPBE-D3(BJ)": -65.9, "CCSD(T)": -62.4, "ωB97M-V in C-PCM": -55.9}, "energy_without_thermal_terms_by_ωB97M-V_kJ_per_mol": -71.7}, "other_saddles_or_held_points": {"about": "These are the structures' own B3LYP-D4 energies, with no thermal terms, above the reactants' complex. None is on the paths above.", "list": [{"between": ["the products' complex", "intermediate 4"], "is_a_saddle": true, "energy_kJ_per_mol": 2.4, "changing_bonds_ang": ["Si–N 3.22"]}, {"between": ["the reactants' complex", "intermediate 2"], "is_a_saddle": true, "energy_kJ_per_mol": 41.2, "changing_bonds_ang": ["Si–O 2.86"]}]}, "starts_in_the_search": 11920, "doubts": ["Some of these results are doubtful; see the notes after them."], "series": ["Si–NHSiH₃, with NH₂ or OH on the centre, in which what changes is the number of OH groups on the centre", "Si(NH₂)₂(OH)–NHSiH₃ with each etchant"], "structures_ang": {"the separate cluster": ["N -0.468 0.579 2.081", "Si -0.015 0.574 0.437", "N 1.290 1.677 0.331", "O -1.118 1.071 -0.710", "N 0.180 -1.072 -0.034", "Si -0.251 -1.839 -1.521", "H -0.494 1.441 2.620", "H -1.112 -0.114 2.453", "H 1.650 1.953 -0.581", "H 2.042 1.643 1.017", "H -1.260 2.024 -0.802", "H 0.674 -1.667 0.631", "H -1.722 -1.955 -1.709", "H 0.326 -3.207 -1.509", "H 0.279 -1.109 -2.703"], "the reactants' complex": ["N 1.557 0.261 0.276", "Si -0.074 0.790 -0.394", "N -0.734 -0.721 -0.870", "O -0.849 1.468 0.851", "N 0.165 1.940 -1.612", "Si 0.321 1.767 -3.338", "O -1.289 -2.260 1.429", "P -0.556 -1.489 2.632", "O -1.235 -0.170 2.885", "O 0.924 -1.443 2.363", "O -0.897 -2.428 3.883", "H 2.144 -0.221 -0.418", "H 1.428 -0.401 1.091", "H -0.137 -1.338 -1.425", "H -1.656 -0.684 -1.312", "H -1.033 0.907 1.665", "H 0.251 2.902 -1.271", "H -0.813 2.407 -4.051", "H 1.578 2.399 -3.809", "H 0.342 0.318 -3.640", "H -1.128 -1.789 0.561", "H -0.420 -3.275 3.889", "H 2.110 1.059 0.615"], "saddle 1": ["N -0.040 -1.211 1.211", "Si -1.092 -0.357 0.153", "N -2.819 -0.751 0.756", "O -1.255 -1.095 -1.295", "N -1.072 1.323 0.349", "Si 0.132 2.557 0.073", "O 3.558 0.641 -1.410", "P 2.396 -0.227 -1.059", "O 2.458 -1.614 -1.899", "O 2.538 -0.671 0.472", "O 0.992 0.275 -1.283", "H -0.087 -2.231 1.171", "H 1.631 -0.921 0.834", "H -3.551 -0.301 0.190", "H -2.982 -0.461 1.729", "H -3.008 -1.761 0.720", "H -1.933 1.714 0.737", "H -0.416 3.744 0.788", "H 1.442 2.242 0.680", "H 0.299 2.952 -1.344", "H -0.062 -0.917 2.190", "H 3.341 -2.019 -1.913", "H -0.471 -0.912 -1.848"], "intermediate 1": ["N 1.811 0.294 -0.870", "Si 0.416 -0.768 0.005", "N -0.995 -1.909 0.738", "O 1.537 -1.991 0.044", "N 0.196 0.384 1.263", "Si 0.900 1.923 1.655", "O -1.509 1.627 -1.870", "P -1.873 0.049 -1.783", "O -2.238 -0.367 -3.167", "O -2.829 -0.181 -0.648", "O -0.469 -0.635 -1.414", "H 1.494 1.216 -1.191", "H 2.664 0.433 -0.317", "H -1.896 -1.425 0.583", "H -0.910 -2.132 1.735", "H -1.066 -2.803 0.240", "H -1.432 2.058 -1.003", "H 2.369 1.821 1.857", "H 0.259 2.399 2.901", "H 0.681 2.917 0.571", "H 2.110 -0.200 -1.717", "H -0.516 0.130 1.948", "H 1.296 -2.840 0.440"], "saddle 2": ["N -0.654 -0.417 1.639", "Si -0.817 -0.208 -0.061", "N -2.788 -0.250 0.128", "O -1.009 -1.580 -1.014", "N -0.891 1.334 -0.852", "Si 0.430 2.276 -1.440", "O 2.039 -2.402 0.390", "P 2.300 -0.847 0.136", "O 2.556 -0.203 1.575", "O 3.443 -0.714 -0.790", "O 0.996 -0.188 -0.307", "H 0.216 -0.202 2.117", "H 1.323 -2.606 1.018", "H -3.256 -0.204 -0.782", "H -3.160 0.520 0.693", "H -3.106 -1.119 0.569", "H -1.804 1.766 -0.979", "H 1.405 2.670 -0.390", "H 1.193 1.631 -2.540", "H -0.163 3.528 -1.988", "H -1.443 -0.371 2.276", "H 3.383 -0.487 2.003", "H -0.193 -1.925 -1.401"], "intermediate 2": ["N 1.146 2.025 1.301", "Si 0.350 0.418 0.412", "N 0.907 -0.540 1.718", "O 1.384 0.653 -0.915", "N -1.182 1.219 0.328", "Si -2.628 0.618 -0.402", "O 1.059 -3.081 -0.714", "P 0.042 -2.080 -1.443", "O 0.995 -1.367 -2.480", "O -1.086 -2.792 -2.083", "O -0.381 -1.013 -0.414", "H 2.146 1.914 1.503", "H 0.694 2.230 2.198", "H 1.313 -0.174 2.573", "H 0.653 -1.519 1.800", "H 2.140 1.253 -0.849", "H -1.272 2.146 0.740", "H -2.499 0.351 -1.857", "H -3.163 -0.612 0.237", "H -3.652 1.686 -0.234", "H 0.637 -3.689 -0.083", "H 1.339 -0.516 -2.069", "H 1.058 2.874 0.733"], "saddle 3": ["N 1.310 -0.356 1.899", "Si 0.467 0.449 0.660", "N 2.155 1.388 0.175", "O -0.207 1.975 0.689", "N 0.412 -0.310 -0.988", "Si -0.466 0.506 -2.298", "O -1.714 -2.583 2.108", "P -1.701 -1.716 0.904", "O -1.098 -0.293 1.118", "O -0.962 -2.296 -0.334", "O -3.233 -1.465 0.496", "H 2.295 -0.236 2.111", "H 0.842 -0.970 2.559", "H 2.035 2.013 -0.628", "H 2.482 1.979 0.947", "H -3.348 -0.902 -0.289", "H 1.341 -0.606 -1.309", "H 0.130 1.828 -2.600", "H -0.396 -0.361 -3.495", "H -1.866 0.663 -1.849", "H -1.145 1.987 0.927", "H 2.930 0.757 -0.057", "H -0.263 -1.449 -0.747"], "intermediate 3": ["N -1.707 -1.108 -0.378", "Si -0.060 -0.693 -0.297", "N 0.296 -2.298 0.781", "O 1.098 -1.107 -1.414", "N -0.376 0.936 -1.335", "Si 1.059 1.769 -2.047", "O 1.117 1.932 2.703", "P -0.020 1.365 1.918", "O -0.895 2.274 1.104", "O -1.031 0.562 2.897", "O 0.567 0.220 0.967", "H -2.414 -0.546 -0.840", "H -2.110 -1.927 0.069", "H 1.275 -2.348 1.083", "H -0.263 -2.299 1.641", "H 0.092 -3.180 0.297", "H -1.064 0.757 -2.077", "H 2.164 1.709 -1.074", "H 0.661 3.175 -2.286", "H 1.388 1.108 -3.322", "H -0.834 1.583 -0.661", "H 1.633 -1.903 -1.289", "H -0.574 0.021 3.562"], "saddle 4": ["N -1.576 -1.897 1.321", "Si -0.318 -0.604 0.968", "N -0.492 0.517 2.203", "O 1.011 -1.538 0.986", "N 1.907 1.202 0.201", "Si 1.161 2.417 -0.802", "O -1.967 -0.068 -2.747", "P -1.152 -0.962 -1.879", "O -1.659 -2.312 -1.472", "O 0.306 -1.212 -2.520", "O -0.814 -0.137 -0.521", "H -1.269 -2.593 2.011", "H -1.776 -2.385 0.420", "H 2.682 0.711 -0.253", "H -1.409 0.908 2.418", "H 0.250 1.176 2.425", "H 2.244 1.528 1.110", "H -0.087 2.878 -0.153", "H 2.022 3.614 -1.026", "H 0.877 1.807 -2.121", "H -2.471 -1.518 1.659", "H 1.834 -1.114 0.697", "H 0.696 -0.417 -2.922"], "the products' complex": ["N 0.549 1.050 -1.212", "Si -0.070 -0.549 -1.440", "N 1.646 -1.350 -1.051", "O -0.046 -1.302 -2.919", "N -0.303 1.532 1.539", "Si 0.743 0.714 2.782", "O -3.221 -1.909 -0.462", "P -2.235 -0.817 -0.205", "O -2.533 0.101 0.958", "O -1.806 -0.007 -1.517", "O -0.703 -1.380 -0.074", "H 0.000 1.809 -1.614", "H 1.542 1.233 -1.357", "H 2.375 -1.094 -1.725", "H 1.585 -2.374 -1.065", "H 1.995 -1.095 -0.121", "H 0.134 1.506 0.578", "H -0.101 0.517 3.975", "H 1.169 -0.556 2.169", "H 1.878 1.621 3.039", "H -0.508 2.515 1.761", "H -1.236 1.031 1.402", "H -0.856 -1.195 -3.440"], "intermediate 4": ["N 0.264 1.702 -1.166", "Si 0.283 0.487 0.374", "N 0.188 -0.787 1.868", "O -0.170 1.755 1.405", "N -1.578 0.079 -0.001", "Si -1.964 -1.369 -1.040", "O 3.079 -0.114 -1.703", "P 2.396 -0.593 -0.456", "O 2.040 0.635 0.545", "O 3.027 -1.742 0.273", "O 0.809 -0.833 -0.697", "H 1.149 2.219 -1.197", "H -0.474 2.410 -1.118", "H -0.603 -0.628 2.499", "H 0.158 -1.770 1.580", "H 1.030 -0.685 2.442", "H -2.026 0.906 -0.418", "H -1.410 -2.560 -0.376", "H -3.442 -1.433 -1.071", "H -1.428 -1.115 -2.386", "H 0.179 1.229 -2.072", "H 0.571 2.217 1.821", "H -2.078 -0.010 0.894"], "saddle 5": ["N 1.563 0.618 -1.340", "Si 0.553 -0.378 0.012", "N -0.268 -1.072 1.649", "O 1.954 -1.239 0.382", "N -0.279 -1.420 -1.088", "Si -1.793 -1.161 -1.865", "O -0.894 1.991 2.384", "P 0.035 2.035 1.069", "O 0.053 3.406 0.494", "O -0.578 0.951 0.065", "O 1.323 1.317 1.440", "H 0.957 1.162 -1.963", "H 2.096 -0.030 -1.926", "H -0.136 -2.086 1.696", "H 0.139 -0.681 2.504", "H -1.276 -0.895 1.691", "H 0.186 -2.300 -1.306", "H -2.082 -2.349 -2.708", "H -1.794 0.044 -2.737", "H -2.912 -0.989 -0.899", "H 2.239 1.272 -0.934", "H -1.636 2.618 2.362", "H 2.551 -0.818 1.016"], "saddle 6": ["N -0.796 -0.843 1.677", "Si -0.407 0.190 0.105", "N -2.018 1.250 0.507", "O -1.318 -0.833 -0.895", "N 1.214 -0.753 -0.134", "Si 1.325 -1.990 -1.373", "O 2.470 1.405 -0.488", "P 1.115 2.133 -0.212", "O 1.181 3.612 -0.244", "O 0.514 1.445 1.091", "O 0.055 1.413 -1.159", "H -1.759 -0.764 2.021", "H -0.641 -1.843 1.508", "H -2.164 1.947 -0.230", "H -2.874 0.688 0.548", "H -1.951 1.774 1.386", "H 2.084 0.303 -0.392", "H 2.736 -2.458 -1.415", "H 0.470 -3.174 -1.111", "H 0.985 -1.400 -2.686", "H -0.186 -0.580 2.460", "H 1.612 -1.086 0.750", "H -1.647 -0.434 -1.712"]}, "notes_on_the_results": {"doubts": ["For saddle 2: the surface is so flat that the vibrations don't confirm it as a saddle."]}, "run_times": ["search by a learned potential (OrbMol-v2) plus a model of solvation, 5 runs (15 to 23 atoms): 66 to 1,252 s each on 16 vCPUs (AMD EPYC, Intel Xeon).", "convergence of saddles, with the descents to their ends, by B3LYP-D4 in C-PCM water, in PySCF, 8 runs (23 atoms): 261 to 945 s each on 8 vCPUs (AMD EPYC, Intel Xeon).", "relaxation of the lowest candidates by B3LYP-D4 in C-PCM water, in PySCF, 10 runs (16 to 23 atoms): 42 to 448 s each on 8 vCPUs (AMD EPYC, Intel Xeon).", "vibrations by B3LYP-D4 in C-PCM water, in PySCF, 16 runs (15 to 23 atoms): 123 to 767 s each on 16 vCPUs (AMD EPYC, Intel Xeon).", "def2-TZVPD single points in PySCF, in four functionals in SMD water, and in ωB97M-V also in C-PCM and a vacuum, 21 runs (7 to 23 atoms): 45 to 840 s each on 4 vCPUs (AMD EPYC, Intel Xeon).", "relaxation of the lowest candidates by B3LYP-D4 in C-PCM water, in PySCF, 3 runs (7 to 15 atoms): 19 to 186 s each on 4 vCPUs (AMD EPYC).", "search by a learned potential (OrbMol-v2) plus a model of solvation, 2 runs (7 to 8 atoms): 22 to 161 s each on 4 vCPUs (AMD EPYC).", "vibrations by B3LYP-D4 in C-PCM water, in PySCF, 2 runs (7 to 8 atoms): 32 to 79 s each on 4 vCPUs (AMD EPYC)."]}